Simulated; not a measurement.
{"formula": "YPtSb", "space_group": "F-43m", "property": "the gap and the moments in a hybrid functional", "method": {"name": "a hybrid functional, starting from the crystal as relaxed in r²SCAN", "program": "dft", "settings": {"hybrid": "PBE0"}, "run_in": "PBE0", "as_run": ["The DFT code calculated the crystal as relaxed in r²SCAN, with no atom moved, in PBE0, which has 25% exact exchange at every range, with the rest of exchange and correlation from PBE."], "in_general": "Bands and any moments are made self-consistent in the hybrid from the ground state's magnetic order, with atoms held and without spin–orbit coupling. The less a crystal screens, the more exact exchange it needs. In our tests against 125 nonmagnetic solids' measured gaps, HSE06 was mostly nearer where PBE0 gave under 5 eV, which averaged 0.5 too wide. PBE0 was nearer above. Beyond 6.5 eV both fell short. The DFT code gives the levels and the moments, and our own scripts find the band edges among them."}, "notes": ["The DFT code calculated the crystal as relaxed in r²SCAN, with no atom moved, in PBE0, which has 25% exact exchange at every range, with the rest of exchange and correlation from PBE."], "values": {"band_gap_by_PBE0_in_eV": 1.38}, "structure": {"cell": {"a": 6.585}, "sites": [["Y", "4a", 0, 0, 0], ["Pt", "4c", 0.25, 0.25, 0.25], ["Sb", "4b", 0.5, 0.5, 0.5]], "relaxed_in": "r²SCAN", "starting_structure": "a measured one from the Crystallography Open Database"}, "notes_on_the_results": {"notes": ["Band gap (PBE0): 1.38 eV, direct, at Γ. r²SCAN's own gap is 0.46 eV, and direct."]}, "run_times": {"this_calculation": ["PBE0 single point (3 atoms, 6×6×6 k-mesh): 6 s on 16 vCPUs (AMD EPYC)."]}}